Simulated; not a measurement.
{"material": "C2/c Cu₆Sn₅(001) on P6₃/mmc Tm(10-10)", "family": "joints between two conductors", "design": {"substrate": "Tm", "film": "Cu6Sn5", "fit": 1}, "method": "One abrupt interface between two stoichiometric slabs in vacuum, at 0 K, with the film strained to the substrate. Indices are on the axes of each space group's standard setting. Each crystal was relaxed beforehand in r²SCAN+rVV10 in VASP. The learned potential PET-MAD ranked its faces and endings, and with D3 chose the arrangement, and but for magnetic metals and some other magnets set the film's thinning and inner displacements and each slab's far face, which DFT holds as they are. r²SCAN+rVV10 in our DFT code (PAW, 480 eV, dipole correction) relaxed up to 6 Å on each side of the interface, and the same atoms of each slab alone, for up to three pairs of endings. The values are those of the pair with the highest work of separation less the cost of its two cuts, which is the potential's less what the bare slabs gain in DFT.", "check_against_measurements": {"summary": "The works were compared with published values for 30 pairs. The 6 pairs of solid elements, whose values rest on estimated surface energies, were 0.27 J/m² off (root mean square), but the 24 of a metal on a carbide, nitride or boride, mostly measured as liquid drops and then raised by 28% (the median by which the solid metals' calculated surface energies exceed their liquids' measured surface tensions), were 1.3 J/m² too high on average, and their differences hardly beat predicting none (1.15 against 1.26 J/m²). The work functions of 41 faces, nearly all of elements, were 0.31 eV off, and 0.11 eV too low on average. Works between other compounds, and the distance, are unchecked. About a fifth of the library was added after this comparison: most of its magnets, ordered alloys and semimetals, every crystal of over 24 atoms, and those with Pr, Nd or a noble gas.", "properties": {"work of separation": {"bar": "missed, with an error in a change of 1.18 J/m², against a bar of 0.45 and 1.44 for predicting no change", "least_change_taken_as_resolved": "1.45 J/m²"}, "contact potential": {"bar": "missed, with an error in a change of 0.41 eV, against a bar of 0.30 and 0.82 for predicting no change", "least_change_taken_as_resolved": "0.45 eV"}}}, "known_limit": "Where our DFT code holds a lanthanide's 4f shell in the core, it uses pslibrary's PAW files with an added f projector. That projector was set by agreement with VASP, so a repeat in VASP isn't wholly independent.", "warnings": ["The 4f electrons of Tm are held in the core, as for a trivalent atom, by pslibrary's PAW files with an added f projector that was set by agreement with VASP.", "Nothing tests how far the two crystals would react in time, or whether this interface could be grown. Other faces, endings or oxygen contents can give very different values."], "substrate": {"formula": "Tm", "space_group": "P6_3/mmc", "lattice_lengths_A": [3.548, 3.548, 5.491], "face": "(10-10)", "cells_in_the_ending": 1, "outer_planes_before_relaxing": "Tm, Tm at 1.0 Å", "bare_work_function_eV": 3.59}, "film": {"formula": "Cu6Sn5", "space_group": "C2/c", "lattice_lengths_A": [10.944, 7.237, 9.824], "face": "(001)", "cells_in_the_ending": 1, "outer_planes_before_relaxing": "Cu, CuSn at 0.9 Å, Sn at 1.3 Å, Cu at 2.1 Å", "on_the_relaxed_bare_face": "each element's outermost atom lies at a depth of 0.0 Å for Cu and 0.3 Å for Sn", "note": "The lattice lengths are the unstrained crystal's, and the bare levels the strained film's.", "bare_work_function_eV": 4.41}, "fit": "1 cell of Cu₆Sn₅(001) on 2 of Tm(10-10), with [110] along [1-21-3], in 39.0 Å² and 49 atoms; the film is strained by +0.4% and −1.9% in the plane and +0.9% along its normal", "values": {"work_of_separation_J_per_m2": 2.83, "shortest_distance_across_A": 2.59, "contact_potential_eV": 0.82}, "standard_errors": {"work_of_separation_J_per_m2": 0.06, "contact_potential_eV": 0.07, "shortest_distance_across_A": 0.16}, "definitions": {"work_of_separation_J_per_m2": "The energy to part the interface into two relaxed slabs, with the film still strained.", "shortest_distance_across_A": "The shortest distance between an atom of the substrate and one of the film.", "contact_potential_eV": "The film's work function less the substrate's, on the bare faces that join.", "standard_errors": "Rough allowances for tied endings, a field in a slab, charge in r²SCAN's bands or a semimetal's gap on the k-mesh. They aren't statistical, and leave out the method's own error."}, "search": ["the learned potential PET-MAD, with D3's dispersion, relaxed 30 placings of 3 pairs of endings, and has a work of separation of 2.90 J/m² for this one", "Tm ends, before relaxing and in one cell of its face, in Tm, Tm at 1.0 Å", "Cu₆Sn₅ ends, before relaxing and in one cell of its face, in Cu, CuSn at 0.9 Å, Sn at 1.3 Å, Cu at 2.1 Å", "the potential has no spin, and was given Y in place of Tm"], "other_endings": ["in the same DFT with Cu₆Sn₅ ending in Cu, Sn at 0.3 Å, Cu at 0.9 Å, CuSn at 1.4 Å, which ranks 0.04 J/m² behind: contact potential +0.88 eV and work of separation 2.75 J/m², with a bare work function of 4.47 eV for Cu₆Sn₅ and Cu–Tm nearest across (its joined cell's furthest atom, of Cu, moved 0.51 Å)", "in the same DFT with Cu₆Sn₅ ending in CuSn, Sn at 0.6 Å, Cu at 1.3 Å, Sn at 1.7 Å, which ranks 0.08 J/m² behind: contact potential +0.96 eV and work of separation 2.71 J/m², with a bare work function of 4.56 eV for Cu₆Sn₅ and Cu–Tm nearest across (its joined cell's furthest atom, of Tm, moved 0.44 Å)", "another pair of endings ties with the first, in this ranking or in the potential's alone, so its values could have come first"], "bonding": "shortest distance across 2.59 Å (Cu–Tm, the film's atom first); contacts within 1.17 times their covalent radii and 0.7 Å of both atoms' shortest: Cu–Tm 18.0 per nm² at 2.59–3.31 Å, Sn–Tm 12.8 per nm² at 3.03–3.28 Å", "structure": {"cell_A": [[3.548, 5.491, 0.0], [-3.548, 5.491, 0.0], [0.0, 0.0, 40.32]], "symbols": "Tm Tm Tm Tm Tm Tm Tm Tm Tm Tm Tm Tm Tm Tm Tm Tm Sn Cu Cu Sn Cu Sn Cu Sn Cu Sn Cu Sn Cu Cu Sn Cu Sn Cu Sn Cu Sn Cu Sn Cu Cu Sn Cu Sn Cu Sn Cu Sn Cu", "substrate_atoms": 16, "positions_from_the_learned_potential_A": [[1.76, 4.12, 7.24], [-0.01, 1.37, 8.4], [-0.01, 9.61, 10.37], [-1.78, 6.86, 11.48], [1.78, 4.16, 13.6], [0.07, 1.35, 14.79], [-0.01, 9.57, 16.86], [-2.13, 6.84, 18.51], [-1.79, 4.12, 7.24], [-0.01, 6.86, 8.4], [-0.01, 4.12, 10.37], [1.77, 6.86, 11.48], [-1.76, 4.07, 13.61], [-0.05, 6.88, 14.69], [-0.0, 4.17, 16.68], [1.76, 6.86, 17.74], [-2.02, 3.76, 33.08], [-0.49, 7.81, 32.45], [1.72, 6.76, 32.1], [0.72, 1.25, 32.22], [-0.47, 5.48, 31.75], [1.86, 4.27, 31.33], [-0.62, 3.16, 30.77], [0.51, 7.59, 29.97], [2.9, 6.36, 29.73], [-1.84, 5.15, 29.51], [-0.72, 9.56, 28.73], [0.43, 3.02, 28.37], [-0.86, 7.18, 27.78], [-3.08, 5.99, 27.32], [1.44, 6.0, 27.32], [-0.87, 4.8, 26.86], [0.39, 8.98, 26.27], [-0.72, 2.42, 25.93], [-1.83, 6.85, 25.16], [2.85, 5.62, 24.87], [0.47, 4.38, 24.64], [-0.63, 8.84, 23.81], [1.8, 7.76, 23.48], [-0.48, 6.43, 22.96], [1.76, 5.26, 22.55], [-2.79, 5.29, 22.27], [-0.48, 4.05, 22.06], [1.8, 2.8, 21.44], [-0.62, 1.74, 20.97], [0.51, 5.95, 20.38], [2.94, 5.05, 19.76], [-1.35, 3.85, 19.47], [-0.12, 8.25, 19.45]], "relaxed_positions_A": [[1.76, 4.12, 7.24], [-0.01, 1.37, 8.4], [-0.01, 9.61, 10.37], [-1.78, 6.86, 11.48], [1.78, 4.21, 13.54], [0.06, 1.39, 14.61], [0.02, 9.58, 16.64], [-2.04, 6.77, 17.99], [-1.79, 4.12, 7.24], [-0.01, 6.86, 8.4], [-0.01, 4.12, 10.37], [1.77, 6.86, 11.48], [-1.76, 4.06, 13.57], [-0.07, 6.88, 14.56], [0.07, 4.18, 16.55], [1.83, 6.91, 17.43], [-2.02, 3.74, 32.75], [-0.5, 7.79, 32.12], [1.71, 6.74, 31.77], [0.71, 1.23, 31.89], [-0.48, 5.46, 31.42], [1.86, 4.25, 31.0], [-0.63, 3.14, 30.44], [0.5, 7.56, 29.64], [2.89, 6.34, 29.4], [-1.85, 5.13, 29.18], [-0.73, 9.54, 28.4], [0.42, 3.0, 28.04], [-0.87, 7.16, 27.45], [-3.09, 5.97, 26.99], [1.44, 5.97, 26.99], [-0.88, 4.78, 26.53], [0.38, 8.96, 25.94], [-0.73, 2.39, 25.6], [-1.83, 6.83, 24.83], [2.85, 5.6, 24.54], [0.45, 4.36, 24.29], [-0.64, 8.82, 23.48], [1.79, 7.74, 23.13], [-0.49, 6.41, 22.61], [1.74, 5.24, 22.18], [-2.8, 5.25, 21.94], [-0.48, 4.03, 21.7], [1.76, 2.73, 21.1], [-0.63, 1.73, 20.55], [0.54, 5.83, 19.95], [3.01, 5.02, 19.38], [-1.5, 3.87, 19.21], [-0.18, 8.15, 19.16]], "largest_force_eV_per_A": 0.047}, "run_times": ["structure search with the learned potential PET-MAD and D3 (49 atoms): 130 s on 16 vCPUs (AMD EPYC).", "r²SCAN+rVV10 relaxation of a slab in our DFT code, 7 runs (16 to 49 atoms): 93 to 994 s each on 16 vCPUs (Intel Xeon).", "r²SCAN+rVV10 single point of a slab in our DFT code, 7 runs (16 to 49 atoms): 55 to 164 s each on 16 vCPUs (Intel Xeon)."]}